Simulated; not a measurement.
{"formula": "MnPa2Se6", "space_group": "P2_1/c", "property": "Bader charges", "method": {"name": "r²SCAN, with Bader's analysis of the density", "program": "our DFT code", "known_error": "In our tests on over 100 crystals, our DFT code's and VASP's mean charges of an element differed by 0.01 e in the median, and by about 0.3 e at most, in perchlorates, where our DFT code's match a calculation with all the electrons."}, "notes": ["Sites are numbered by element in the order of the structure's list, and are given only where an element's atoms differ by 0.05 e or more.", "A Bader charge is not an oxidation state: in a salt it's usually smaller, and in an alloy it also counts how the atoms share the space.", "Our own script averages the atoms' charges, and gives any maximum of the density on a bond between two like atoms of a non-metal or metalloid to those atoms.", "The values leave out spin–orbit coupling.", "The remaining notes are on the crystal's structure and ground state.", "Few compounds of Pa have been made, so a missing competing phase is likelier than usual.", "A partly filled 5f shell has several states in r²SCAN, and a calculation can end in one that is up to 0.1 eV per atom above the lowest, with another gap and another ranking of the magnetic orders.", "r²SCAN puts the filled 5f levels of protactinium too high and the empty ones too low, so the real gap may be much wider than r²SCAN's.", "With spin–orbit coupling a gap in r²SCAN is usually too narrow, so it needn't be nearer the real one than the gap without.", "r²SCAN can choose the wrong magnetic order, or give one to a crystal that really has none."], "caution": "The crystal's structure or ground state is in some doubt; see the notes after the results.", "values": {"mean_charges_e": {"Mn": 1.13, "Pa": 2.15, "Se": -0.9}, "charges_of_unlike_sites_e": {"Se1": -0.93, "Se2": -0.92, "Se3": -0.87}, "mean_basin_volumes_Å3": {"Mn": 11.2, "Pa": 19.8, "Se": 27.4}}, "structure": {"cell": {"a": 6.429, "b": 7.25, "c": 11.313, "beta": 125.27}, "sites": [["Mn", "2a", 0, 0, 0], ["Pa", "4e", 0.2008, 0.1274, 0.7533], ["Se", "4e", 0.0994, 0.1731, 0.4355], ["Se", "4e", 0.2744, 0.6744, 0.4368], ["Se", "4e", 0.4128, 0.0445, 0.2554]], "relaxed_in": "r²SCAN", "starting_structure": "a calculated one from the Alexandria database"}, "ground_state": {"method": "r²SCAN", "program": "our DFT code", "energy_above_hull_meV_per_atom": 7, "magnetic_order": "ferromagnetic"}, "notes_on_the_results": {"notes": ["The remaining notes are on the crystal's structure and ground state.", "The ground state's moments on protactinium are the spins alone, without the orbital moments that spin–orbit coupling brings. The real moments on protactinium, and their order, may be quite different, or they may vanish."]}, "run_times": {"this_property": ["Our DFT code, r²SCAN single point with Bader charges (18 atoms, 120 k-points, spin-polarised): 62 s on 16 vCPUs (AMD EPYC)."]}}